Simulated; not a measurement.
{"series": "recombinative desorption, as the strain changes (reaction: CH₃* + H* → CH₄(g); crystal: GaN; face: (10-10); cover of the other sites: none; at two bonded surface atoms (Ga–CH₃ and N–H))", "what_changes": "the strain", "about": "These values are gathered from the members' own records, and the series may have further members that aren't given here. A pair of members is compared in the methods that have both. The methods disagree on it if two put it in opposite orders, each by more than any stated margin, and it's otherwise too close to tell if one is within that margin. Signs are counted likewise. A percentage is null where the mean size is within the margin. Agreement between methods doesn't show that they're right.", "quantities": [{"quantity": "the barrier from the lowest earlier minimum on the surface to the saddle, in eV", "methods_and_checks": ["Plane-wave PAW DFT on slabs in the DFT code, with no zero-point terms. A learned potential proposed the structures, r²SCAN+rVV10 converged them, and any other method is a single point on those. This sort of step missed our check against measurements. Against 6 measured barriers to the desorption of H₂ from Si, Ge and diamond, and of HCl and HBr from Ge, with zero-point terms added and the lowest of our mechanisms for each, r²SCAN+rVV10 was off by 0.33 eV on average (15% of their mean size), and too high in 4. On the same structures the error was 0.34 eV (15%) in HSE06-D3(BJ), 0.43 eV (19%) in rev-vdW-DF2, 0.49 eV (21%) in RPBE. Of 8 differences over 0.3 eV between those cases, r²SCAN+rVV10 had the right sign in 8, and was off by 0.63 eV (39%) on average. Most of the references rest on desorption peaks with an assumed prefactor, and are uncertain by about 15%. The largest misses, on diamond, are each for one mechanism. RPBE has no dispersion term, so can put a state that dispersion binds, as it does a large adsorbed molecule, far too high. The methods' agreement is therefore also counted without it."], "members": [{"member": "strained by −3.0% in its plane", "r²SCAN+rVV10": 2.47, "HSE06-D3(BJ)": 2.52, "rev-vdW-DF2": 2.41, "RPBE": 2.43, "ωB97M-V": 2.69}, {"member": "strained by −1.5% in its plane", "r²SCAN+rVV10": 2.43, "HSE06-D3(BJ)": 2.48, "rev-vdW-DF2": 2.37, "RPBE": 2.39, "ωB97M-V": 2.64}, {"member": "none", "r²SCAN+rVV10": 2.39, "HSE06-D3(BJ)": 2.45, "rev-vdW-DF2": 2.33, "RPBE": 2.36, "ωB97M-V": 2.61}, {"member": "strained by +1.5% in its plane", "r²SCAN+rVV10": 2.36, "HSE06-D3(BJ)": 2.42, "rev-vdW-DF2": 2.3, "RPBE": 2.33, "ωB97M-V": 2.58}, {"member": "strained by +3.0% in its plane", "r²SCAN+rVV10": 2.33, "HSE06-D3(BJ)": 2.4, "rev-vdW-DF2": 2.28, "RPBE": 2.3, "ωB97M-V": 2.55}], "agreement": {"margin": 0.03, "all methods but RPBE": {"on_each_member's_sign": {"agree": 5, "disagree": 0}, "on_each_pair's_order": {"agree": 7, "disagree": 0, "too_close_to_tell": 3}}, "all methods": {"on_each_member's_sign": {"agree": 5, "disagree": 0}, "on_each_pair's_order": {"agree": 7, "disagree": 0, "too_close_to_tell": 3}}, "HSE06-D3(BJ) against r²SCAN+rVV10": {"on_each_member's_sign": {"agree": 5, "disagree": 0}, "on_each_pair's_order": {"agree": 7, "disagree": 0, "too_close_to_tell": 3}, "mean_difference": 0.058, "mean_absolute_difference_as_percent_of_the_mean_size": 2.4, "mean_absolute_difference_in_changes_between_members_as_percent_of_their_mean_size": 14.3}, "rev-vdW-DF2 against r²SCAN+rVV10": {"on_each_member's_sign": {"agree": 5, "disagree": 0}, "on_each_pair's_order": {"agree": 8, "disagree": 0, "too_close_to_tell": 2}, "mean_difference": -0.058, "mean_absolute_difference_as_percent_of_the_mean_size": 2.4, "mean_absolute_difference_in_changes_between_members_as_percent_of_their_mean_size": 5.7}, "ωB97M-V against r²SCAN+rVV10": {"on_each_member's_sign": {"agree": 5, "disagree": 0}, "on_each_pair's_order": {"agree": 7, "disagree": 0, "too_close_to_tell": 3}, "mean_difference": 0.218, "mean_absolute_difference_as_percent_of_the_mean_size": 9.1, "mean_absolute_difference_in_changes_between_members_as_percent_of_their_mean_size": 5.7}, "RPBE against r²SCAN+rVV10": {"on_each_member's_sign": {"agree": 5, "disagree": 0}, "on_each_pair's_order": {"agree": 7, "disagree": 0, "too_close_to_tell": 3}, "mean_difference": -0.034, "mean_absolute_difference_as_percent_of_the_mean_size": 1.4, "mean_absolute_difference_in_changes_between_members_as_percent_of_their_mean_size": 8.6}}}, {"quantity": "the largest rise on the whole way from the reactants to the products, any desorption included, in eV", "methods_and_checks": ["Plane-wave PAW DFT on slabs in the DFT code, with no zero-point terms. A learned potential proposed the structures, r²SCAN+rVV10 converged them, and any other method is a single point on those. This sort of step missed our check against measurements. Against 6 measured barriers to the desorption of H₂ from Si, Ge and diamond, and of HCl and HBr from Ge, with zero-point terms added and the lowest of our mechanisms for each, r²SCAN+rVV10 was off by 0.33 eV on average (15% of their mean size), and too high in 4. On the same structures the error was 0.34 eV (15%) in HSE06-D3(BJ), 0.43 eV (19%) in rev-vdW-DF2, 0.49 eV (21%) in RPBE. Of 8 differences over 0.3 eV between those cases, r²SCAN+rVV10 had the right sign in 8, and was off by 0.63 eV (39%) on average. Most of the references rest on desorption peaks with an assumed prefactor, and are uncertain by about 15%. The largest misses, on diamond, are each for one mechanism. RPBE has no dispersion term, so can put a state that dispersion binds, as it does a large adsorbed molecule, far too high. The methods' agreement is therefore also counted without it."], "members": [{"member": "strained by −3.0% in its plane", "r²SCAN+rVV10": 2.47, "HSE06-D3(BJ)": 2.52, "rev-vdW-DF2": 2.41, "RPBE": 2.43, "ωB97M-V": 2.69}, {"member": "strained by −1.5% in its plane", "r²SCAN+rVV10": 2.43, "HSE06-D3(BJ)": 2.48, "rev-vdW-DF2": 2.37, "RPBE": 2.39, "ωB97M-V": 2.64}, {"member": "none", "r²SCAN+rVV10": 2.39, "HSE06-D3(BJ)": 2.45, "rev-vdW-DF2": 2.33, "RPBE": 2.36, "ωB97M-V": 2.61}, {"member": "strained by +1.5% in its plane", "r²SCAN+rVV10": 2.36, "HSE06-D3(BJ)": 2.42, "rev-vdW-DF2": 2.3, "RPBE": 2.33, "ωB97M-V": 2.58}, {"member": "strained by +3.0% in its plane", "r²SCAN+rVV10": 2.33, "HSE06-D3(BJ)": 2.4, "rev-vdW-DF2": 2.28, "RPBE": 2.3, "ωB97M-V": 2.55}], "agreement": {"margin": 0.03, "all methods but RPBE": {"on_each_member's_sign": {"agree": 5, "disagree": 0}, "on_each_pair's_order": {"agree": 7, "disagree": 0, "too_close_to_tell": 3}}, "all methods": {"on_each_member's_sign": {"agree": 5, "disagree": 0}, "on_each_pair's_order": {"agree": 7, "disagree": 0, "too_close_to_tell": 3}}, "HSE06-D3(BJ) against r²SCAN+rVV10": {"on_each_member's_sign": {"agree": 5, "disagree": 0}, "on_each_pair's_order": {"agree": 7, "disagree": 0, "too_close_to_tell": 3}, "mean_difference": 0.058, "mean_absolute_difference_as_percent_of_the_mean_size": 2.4, "mean_absolute_difference_in_changes_between_members_as_percent_of_their_mean_size": 14.3}, "rev-vdW-DF2 against r²SCAN+rVV10": {"on_each_member's_sign": {"agree": 5, "disagree": 0}, "on_each_pair's_order": {"agree": 8, "disagree": 0, "too_close_to_tell": 2}, "mean_difference": -0.058, "mean_absolute_difference_as_percent_of_the_mean_size": 2.4, "mean_absolute_difference_in_changes_between_members_as_percent_of_their_mean_size": 5.7}, "ωB97M-V against r²SCAN+rVV10": {"on_each_member's_sign": {"agree": 5, "disagree": 0}, "on_each_pair's_order": {"agree": 7, "disagree": 0, "too_close_to_tell": 3}, "mean_difference": 0.218, "mean_absolute_difference_as_percent_of_the_mean_size": 9.1, "mean_absolute_difference_in_changes_between_members_as_percent_of_their_mean_size": 5.7}, "RPBE against r²SCAN+rVV10": {"on_each_member's_sign": {"agree": 5, "disagree": 0}, "on_each_pair's_order": {"agree": 7, "disagree": 0, "too_close_to_tell": 3}, "mean_difference": -0.034, "mean_absolute_difference_as_percent_of_the_mean_size": 1.4, "mean_absolute_difference_in_changes_between_members_as_percent_of_their_mean_size": 8.6}}}, {"quantity": "the reaction energy, in eV", "methods_and_checks": ["Plane-wave PAW DFT on slabs in the DFT code, with no zero-point terms. A learned potential proposed the structures, r²SCAN+rVV10 converged them, and any other method is a single point on those. This sort of step missed our check against measurements. Against 6 measured barriers to the desorption of H₂ from Si, Ge and diamond, and of HCl and HBr from Ge, with zero-point terms added and the lowest of our mechanisms for each, r²SCAN+rVV10 was off by 0.33 eV on average (15% of their mean size), and too high in 4. On the same structures the error was 0.34 eV (15%) in HSE06-D3(BJ), 0.43 eV (19%) in rev-vdW-DF2, 0.49 eV (21%) in RPBE. Of 8 differences over 0.3 eV between those cases, r²SCAN+rVV10 had the right sign in 8, and was off by 0.63 eV (39%) on average. Most of the references rest on desorption peaks with an assumed prefactor, and are uncertain by about 15%. The largest misses, on diamond, are each for one mechanism. RPBE has no dispersion term, so can put a state that dispersion binds, as it does a large adsorbed molecule, far too high. The methods' agreement is therefore also counted without it."], "members": [{"member": "strained by −3.0% in its plane", "r²SCAN+rVV10": 1.74, "HSE06-D3(BJ)": 1.83, "rev-vdW-DF2": 1.57, "RPBE": 1.15, "ωB97M-V": 1.85}, {"member": "strained by −1.5% in its plane", "r²SCAN+rVV10": 1.7, "HSE06-D3(BJ)": 1.79, "rev-vdW-DF2": 1.53, "RPBE": 1.13, "ωB97M-V": 1.79}, {"member": "none", "r²SCAN+rVV10": 1.66, "HSE06-D3(BJ)": 1.75, "rev-vdW-DF2": 1.5, "RPBE": 1.11, "ωB97M-V": 1.75}, {"member": "strained by +1.5% in its plane", "r²SCAN+rVV10": 1.63, "HSE06-D3(BJ)": 1.71, "rev-vdW-DF2": 1.47, "RPBE": 1.09, "ωB97M-V": 1.71}, {"member": "strained by +3.0% in its plane", "r²SCAN+rVV10": 1.6, "HSE06-D3(BJ)": 1.68, "rev-vdW-DF2": 1.44, "RPBE": 1.07, "ωB97M-V": 1.68}], "agreement": {"margin": 0.03, "all methods but RPBE": {"on_each_member's_sign": {"agree": 5, "disagree": 0}, "on_each_pair's_order": {"agree": 7, "disagree": 0, "too_close_to_tell": 3}}, "all methods": {"on_each_member's_sign": {"agree": 5, "disagree": 0}, "on_each_pair's_order": {"agree": 6, "disagree": 0, "too_close_to_tell": 4}}, "HSE06-D3(BJ) against r²SCAN+rVV10": {"on_each_member's_sign": {"agree": 5, "disagree": 0}, "on_each_pair's_order": {"agree": 8, "disagree": 0, "too_close_to_tell": 2}, "mean_difference": 0.086, "mean_absolute_difference_as_percent_of_the_mean_size": 5.2, "mean_absolute_difference_in_changes_between_members_as_percent_of_their_mean_size": 8.6}, "rev-vdW-DF2 against r²SCAN+rVV10": {"on_each_member's_sign": {"agree": 5, "disagree": 0}, "on_each_pair's_order": {"agree": 7, "disagree": 0, "too_close_to_tell": 3}, "mean_difference": -0.164, "mean_absolute_difference_as_percent_of_the_mean_size": 9.8, "mean_absolute_difference_in_changes_between_members_as_percent_of_their_mean_size": 8.6}, "ωB97M-V against r²SCAN+rVV10": {"on_each_member's_sign": {"agree": 5, "disagree": 0}, "on_each_pair's_order": {"agree": 8, "disagree": 0, "too_close_to_tell": 2}, "mean_difference": 0.09, "mean_absolute_difference_as_percent_of_the_mean_size": 5.4, "mean_absolute_difference_in_changes_between_members_as_percent_of_their_mean_size": 20.0}, "RPBE against r²SCAN+rVV10": {"on_each_member's_sign": {"agree": 5, "disagree": 0}, "on_each_pair's_order": {"agree": 6, "disagree": 0, "too_close_to_tell": 4}, "mean_difference": -0.556, "mean_absolute_difference_as_percent_of_the_mean_size": 33.4, "mean_absolute_difference_in_changes_between_members_as_percent_of_their_mean_size": 42.9}}}]}